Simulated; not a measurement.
{"material": "amorphous Si₀.₈Ti₀.₂O₁.₇₁N₀.₁₉ on GaN", "family": "amorphous insulators on GaN and silicon carbide", "design": {"channel": "GaN", "host": "Si", "guest": "Ti", "share": 0.2, "nitrogen": 0.1}, "what": "one periodic stack of amorphous Si₀.₈Ti₀.₂O₁.₇₁N₀.₁₉ and GaN(0001), with two interfaces", "formula": "Ga120Ti8H18N128O77Si32", "method": "Quenched from the melt with the learned potential PET-MAD, and partly relaxed in r²SCAN with the channel's inner planes held. The barriers use this stack's line-up, HSE06 edges for the channel, and dielectric-dependent PBE0 edges for the vibrating glass. The channel is two mirrored halves, whose backs are capped with hydrogen and face each other across a gap.", "check_against_measurements": {"summary": "Barriers for holes were compared with 18 photoemission values from three groups, mostly of simple oxides on GaN. A change of insulator within one group's values was 0.63 eV off, against 1.03 eV for predicting no change, but among the metal oxides alone it was hardly better than predicting no change. Barriers for electrons failed the same check (1.6 eV off, no better than no change), and oxynitrides, the interface's own dipole and the other properties are unchecked.", "properties": {"barrier for holes": {"bar": "missed, with an error in a change of 0.63 eV, where 0.5 was allowed and predicting no change gives 1.03", "least_change_taken_as_resolved": "0.65 eV"}}, "failed": {"barrier for electrons": "an error in a change of 1.63 eV, against a bar of 0.50 and 1.60 for predicting no change"}}, "known_limit": "Against 12 measured cases on GaN and SiC, ten of this method's conduction edges were within about 0.8 eV, as often high as low. MgO's was about 3 eV too low, and that of an oxide of Al and Ti 1.5 eV too high. So a change in the barrier for electrons between insulators was no better than predicting none.", "caveats": ["By our own rule, a cell is partly crystallised if its cations' strongest Bragg peak is over half a perfect crystal's. Glassy ones have 0.15 to 0.4 of it, and some lie between.", "The hybrid's gaps of these glasses can miss those of real films by about 2 eV either way. Silica's is 9.9 eV against a measured 8.9 (Afanas'ev and Stesmans, 2000), and MgO's barriers on GaN are 2.3 eV for holes and 0.1 for electrons, against a measured 1.2 and 2.8 (Supardan and colleagues, 2019)."], "against_photoemission": "This very pair wasn't compared. In the check's SiO₂ on GaN, the barrier for holes is within 0.1 eV of the median of 2 series of measurements (whose values span 1.2 eV). Nitrogen moves the valence edge, and this design may miss by another amount.", "quench_ps": 13.8, "partly_crystallised": false, "strongest_bragg_peak_of_the_cations": 0.237, "barriers_ev": {"electrons": 2.284, "holes": 1.433}, "r2scan_gap_at_one_k_point_ev": 1.979, "largest_force_left_ev_angstrom": 0.033, "structure_from_learned_potential": {"lattice_angstrom": [[9.567, 5.524, 0.0], [-9.567, 5.524, 0.0], [0.0, 0.0, 45.817]], "sites_fractional": [["Ga", 0.9886, 0.4931, 0.6126], ["Ga", 0.165, 0.8342, 0.6101], ["Ga", 0.995, 0.9944, 0.6084], ["Ga", 0.1625, 0.3295, 0.6065], ["Ga", 0.3176, 0.6619, 0.6171], ["Ga", 0.3355, 0.1632, 0.6116], ["Ga", 0.5007, 0.4993, 0.6141], ["Ga", 0.664, 0.8316, 0.6114], ["Ga", 0.4984, 0.9974, 0.6127], ["Ga", 0.6646, 0.33, 0.6114], ["Ga", 0.8317, 0.6659, 0.611], ["Ga", 0.8395, 0.1637, 0.6112], ["N", 0.1574, 0.6604, 0.5992], ["N", 0.3341, 0.9982, 0.5969], ["N", 0.1668, 0.1641, 0.599], ["N", 0.3306, 0.5007, 0.6011], ["N", 0.4889, 0.824, 0.6007], ["N", 0.5001, 0.3344, 0.5981], ["N", 0.6634, 0.6644, 0.5984], ["N", 0.8298, 0.9948, 0.5952], ["N", 0.6703, 0.1644, 0.5989], ["N", 0.8266, 0.4967, 0.5976], ["N", 0.9976, 0.831, 0.5956], ["N", 0.0008, 0.334, 0.5967], ["Ga", 0.1657, 0.6655, 0.5563], ["Ga", 0.3337, 0.9997, 0.5551], ["Ga", 0.1671, 0.1653, 0.5549], ["Ga", 0.3351, 0.5025, 0.5563], ["Ga", 0.498, 0.8319, 0.5568], ["Ga", 0.5008, 0.3343, 0.5558], ["Ga", 0.6668, 0.6667, 0.5559], ["Ga", 0.8324, 0.9992, 0.5542], ["Ga", 0.6671, 0.1662, 0.556], ["Ga", 0.8325, 0.4997, 0.5554], ["Ga", 0.9996, 0.8324, 0.5544], ["Ga", 0.9988, 0.3335, 0.5546], ["N", 0.0, 0.5, 0.5417], ["N", 0.1667, 0.8333, 0.5417], ["N", 0.0, 0.0, 0.5417], ["N", 0.1667, 0.3333, 0.5417], ["N", 0.3333, 0.6667, 0.5417], ["N", 0.3333, 0.1667, 0.5417], ["N", 0.5, 0.5, 0.5417], ["N", 0.6667, 0.8333, 0.5417], ["N", 0.5, 0.0, 0.5417], ["N", 0.6667, 0.3333, 0.5417], ["N", 0.8333, 0.6667, 0.5417], ["N", 0.8333, 0.1667, 0.5417], ["Ga", 0.0, 0.5, 0.499], ["Ga", 0.1667, 0.8333, 0.499], ["Ga", 0.0, 0.0, 0.499], ["Ga", 0.1667, 0.3333, 0.499], ["Ga", 0.3333, 0.6667, 0.499], ["Ga", 0.3333, 0.1667, 0.499], ["Ga", 0.5, 0.5, 0.499], ["Ga", 0.6667, 0.8333, 0.499], ["Ga", 0.5, 0.0, 0.499], ["Ga", 0.6667, 0.3333, 0.499], ["Ga", 0.8333, 0.6667, 0.499], ["Ga", 0.8333, 0.1667, 0.499], ["N", 0.1667, 0.6667, 0.485], ["N", 0.3333, 1.0, 0.485], ["N", 0.1667, 0.1667, 0.485], ["N", 0.3333, 0.5, 0.485], ["N", 0.5, 0.8333, 0.485], ["N", 0.5, 0.3333, 0.485], ["N", 0.6667, 0.6667, 0.485], ["N", 0.8333, 1.0, 0.485], ["N", 0.6667, 0.1667, 0.485], ["N", 0.8333, 0.5, 0.485], ["N", 0.0, 0.8333, 0.485], ["N", 1.0, 0.3333, 0.485], ["Ga", 0.1667, 0.6667, 0.4423], ["Ga", 0.3333, 1.0, 0.4423], ["Ga", 0.1667, 0.1667, 0.4423], ["Ga", 0.3333, 0.5, 0.4423], ["Ga", 0.5, 0.8333, 0.4423], ["Ga", 0.5, 0.3333, 0.4423], ["Ga", 0.6667, 0.6667, 0.4423], ["Ga", 0.8333, 1.0, 0.4423], ["Ga", 0.6667, 0.1667, 0.4423], ["Ga", 0.8333, 0.5, 0.4423], ["Ga", 0.0, 0.8333, 0.4423], ["Ga", 1.0, 0.3333, 0.4423], ["N", 0.0, 0.5, 0.4284], ["N", 0.1667, 0.8333, 0.4284], ["N", 0.0, 0.0, 0.4284], ["N", 0.1667, 0.3333, 0.4284], ["N", 0.3333, 0.6667, 0.4284], ["N", 0.3333, 0.1667, 0.4284], ["N", 0.5, 0.5, 0.4284], ["N", 0.6667, 0.8333, 0.4284], ["N", 0.5, 0.0, 0.4284], ["N", 0.6667, 0.3333, 0.4284], ["N", 0.8333, 0.6667, 0.4284], ["N", 0.8333, 0.1667, 0.4284], ["Ga", 0.0, 0.5, 0.3856], ["Ga", 0.1667, 0.8333, 0.3856], ["Ga", 0.0, 0.0, 0.3856], ["Ga", 0.1667, 0.3333, 0.3856], ["Ga", 0.3333, 0.6667, 0.3856], ["Ga", 0.3333, 0.1667, 0.3856], ["Ga", 0.5, 0.5, 0.3856], ["Ga", 0.6667, 0.8333, 0.3856], ["Ga", 0.5, 0.0, 0.3856], ["Ga", 0.6667, 0.3333, 0.3856], ["Ga", 0.8333, 0.6667, 0.3856], ["Ga", 0.8333, 0.1667, 0.3856], ["N", 0.1667, 0.6667, 0.3717], ["N", 0.3333, 1.0, 0.3717], ["N", 0.1667, 0.1667, 0.3717], ["N", 0.3333, 0.5, 0.3717], ["N", 0.5, 0.8333, 0.3717], ["N", 0.5, 0.3333, 0.3717], ["N", 0.6667, 0.6667, 0.3717], ["N", 0.8333, 1.0, 0.3717], ["N", 0.6667, 0.1667, 0.3717], ["N", 0.8333, 0.5, 0.3717], ["N", 0.0, 0.8333, 0.3717], ["N", 1.0, 0.3333, 0.3717], ["H", 0.3333, 1.0, 0.3494], ["H", 0.1667, 0.1667, 0.3494], ["H", 0.3333, 0.5, 0.3494], ["H", 0.5, 0.8333, 0.3494], ["H", 0.6667, 0.6667, 0.3494], ["H", 0.6667, 0.1667, 0.3494], ["H", 0.8333, 0.5, 0.3494], ["H", 0.0, 0.8333, 0.3494], ["H", 1.0, 0.3333, 0.3494], ["Ga", 0.9948, 0.4979, 0.0007], ["Ga", 0.1674, 0.8415, 0.9996], ["Ga", 0.9948, 0.9957, 0.0027], ["Ga", 0.1651, 0.3351, 0.9989], ["Ga", 0.3287, 0.6612, 0.9982], ["Ga", 0.3222, 0.1519, 0.9998], ["Ga", 0.5038, 0.5005, 0.9957], ["Ga", 0.6608, 0.8335, 0.0022], ["Ga", 0.502, 0.0027, 0.9988], ["Ga", 0.6671, 0.3326, 0.0007], ["Ga", 0.834, 0.6647, 0.0021], ["Ga", 0.8325, 0.1665, 0.0023], ["N", 0.1636, 0.6688, 0.0124], ["N", 0.3368, 0.9983, 0.0151], ["N", 0.1637, 0.1667, 0.013], ["N", 0.3362, 0.4973, 0.0125], ["N", 0.4919, 0.831, 0.0135], ["N", 0.4922, 0.3277, 0.0115], ["N", 0.6656, 0.6669, 0.0131], ["N", 0.8308, 0.9992, 0.0153], ["N", 0.6671, 0.1652, 0.0148], ["N", 0.8296, 0.4965, 0.0156], ["N", 0.9983, 0.8326, 0.0159], ["N", 0.9994, 0.3336, 0.015], ["Ga", 0.1667, 0.6674, 0.0558], ["Ga", 0.3341, 0.9998, 0.057], ["Ga", 0.1671, 0.1677, 0.0564], ["Ga", 0.3345, 0.4997, 0.0555], ["Ga", 0.4977, 0.8332, 0.0563], ["Ga", 0.4986, 0.3331, 0.0554], ["Ga", 0.666, 0.666, 0.0563], ["Ga", 0.8331, 0.0001, 0.0576], ["Ga", 0.6663, 0.1662, 0.0569], ["Ga", 0.8331, 0.4991, 0.0574], ["Ga", 0.0003, 0.833, 0.0576], ["Ga", 0.0004, 0.3336, 0.057], ["N", 0.0, 0.5, 0.0707], ["N", 0.1667, 0.8333, 0.0707], ["N", 0.0, 0.0, 0.0707], ["N", 0.1667, 0.3333, 0.0707], ["N", 0.3333, 0.6667, 0.0707], ["N", 0.3333, 0.1667, 0.0707], ["N", 0.5, 0.5, 0.0707], ["N", 0.6667, 0.8333, 0.0707], ["N", 0.5, 0.0, 0.0707], ["N", 0.6667, 0.3333, 0.0707], ["N", 0.8333, 0.6667, 0.0707], ["N", 0.8333, 0.1667, 0.0707], ["Ga", 0.0, 0.5, 0.1134], ["Ga", 0.1667, 0.8333, 0.1134], ["Ga", 0.0, 0.0, 0.1134], ["Ga", 0.1667, 0.3333, 0.1134], ["Ga", 0.3333, 0.6667, 0.1134], ["Ga", 0.3333, 0.1667, 0.1134], ["Ga", 0.5, 0.5, 0.1134], ["Ga", 0.6667, 0.8333, 0.1134], ["Ga", 0.5, 0.0, 0.1134], ["Ga", 0.6667, 0.3333, 0.1134], ["Ga", 0.8333, 0.6667, 0.1134], ["Ga", 0.8333, 0.1667, 0.1134], ["N", 0.1667, 0.6667, 0.1273], ["N", 0.3333, 1.0, 0.1273], ["N", 0.1667, 0.1667, 0.1273], ["N", 0.3333, 0.5, 0.1273], ["N", 0.5, 0.8333, 0.1273], ["N", 0.5, 0.3333, 0.1273], ["N", 0.6667, 0.6667, 0.1273], ["N", 0.8333, 1.0, 0.1273], ["N", 0.6667, 0.1667, 0.1273], ["N", 0.8333, 0.5, 0.1273], ["N", 0.0, 0.8333, 0.1273], ["N", 1.0, 0.3333, 0.1273], ["Ga", 0.1667, 0.6667, 0.1701], ["Ga", 0.3333, 1.0, 0.1701], ["Ga", 0.1667, 0.1667, 0.1701], ["Ga", 0.3333, 0.5, 0.1701], ["Ga", 0.5, 0.8333, 0.1701], ["Ga", 0.5, 0.3333, 0.1701], ["Ga", 0.6667, 0.6667, 0.1701], ["Ga", 0.8333, 1.0, 0.1701], ["Ga", 0.6667, 0.1667, 0.1701], ["Ga", 0.8333, 0.5, 0.1701], ["Ga", 0.0, 0.8333, 0.1701], ["Ga", 1.0, 0.3333, 0.1701], ["N", 0.0, 0.5, 0.184], ["N", 0.1667, 0.8333, 0.184], ["N", 0.0, 0.0, 0.184], ["N", 0.1667, 0.3333, 0.184], ["N", 0.3333, 0.6667, 0.184], ["N", 0.3333, 0.1667, 0.184], ["N", 0.5, 0.5, 0.184], ["N", 0.6667, 0.8333, 0.184], ["N", 0.5, 0.0, 0.184], ["N", 0.6667, 0.3333, 0.184], ["N", 0.8333, 0.6667, 0.184], ["N", 0.8333, 0.1667, 0.184], ["Ga", 0.0, 0.5, 0.2267], ["Ga", 0.1667, 0.8333, 0.2267], ["Ga", 0.0, 0.0, 0.2267], ["Ga", 0.1667, 0.3333, 0.2267], ["Ga", 0.3333, 0.6667, 0.2267], ["Ga", 0.3333, 0.1667, 0.2267], ["Ga", 0.5, 0.5, 0.2267], ["Ga", 0.6667, 0.8333, 0.2267], ["Ga", 0.5, 0.0, 0.2267], ["Ga", 0.6667, 0.3333, 0.2267], ["Ga", 0.8333, 0.6667, 0.2267], ["Ga", 0.8333, 0.1667, 0.2267], ["N", 0.1667, 0.6667, 0.2407], ["N", 0.3333, 1.0, 0.2407], ["N", 0.1667, 0.1667, 0.2407], ["N", 0.3333, 0.5, 0.2407], ["N", 0.5, 0.8333, 0.2407], ["N", 0.5, 0.3333, 0.2407], ["N", 0.6667, 0.6667, 0.2407], ["N", 0.8333, 1.0, 0.2407], ["N", 0.6667, 0.1667, 0.2407], ["N", 0.8333, 0.5, 0.2407], ["N", 0.0, 0.8333, 0.2407], ["N", 1.0, 0.3333, 0.2407], ["H", 0.3333, 1.0, 0.263], ["H", 0.1667, 0.1667, 0.263], ["H", 0.3333, 0.5, 0.263], ["H", 0.5, 0.8333, 0.263], ["H", 0.6667, 0.6667, 0.263], ["H", 0.6667, 0.1667, 0.263], ["H", 0.8333, 0.5, 0.263], ["H", 0.0, 0.8333, 0.263], ["H", 1.0, 0.3333, 0.263], ["Si", 0.1334, 0.9259, 0.7197], ["N", 0.4169, 0.8816, 0.768], ["O", 0.3506, 0.0756, 0.895], ["O", 0.4061, 0.4129, 0.7959], ["Ti", 0.7405, 0.0615, 0.712], ["O", 0.3164, 0.9029, 0.8372], ["O", 0.6221, 0.1645, 0.7601], ["O", 0.8533, 0.1698, 0.9597], ["O", 0.6667, 0.5155, 0.9023], ["O", 0.1209, 0.7052, 0.8104], ["O", 0.8479, 0.9978, 0.6959], ["Si", 0.4892, 0.1544, 0.665], ["N", 0.0535, 0.9095, 0.8278], ["N", 0.9321, 0.5769, 0.9046], ["Si", 0.5119, 0.1543, 0.8823], ["O", 0.4534, 0.5624, 0.9074], ["Si", 0.7844, 0.219, 0.7659], ["O", 0.3174, 0.6498, 0.7186], ["Si", 0.4517, 0.4958, 0.685], ["O", 0.4292, 0.7915, 0.9163], ["O", 0.6482, 0.3018, 0.6545], ["O", 0.5527, 0.0565, 0.8635], ["O", 0.8777, 0.1816, 0.8539], ["Si", 0.2222, 0.5641, 0.6864], ["O", 0.2528, 0.8803, 0.7197], ["Si", 0.2813, 0.6842, 0.9329], ["N", 0.0811, 0.4778, 0.711], ["O", 0.8728, 0.6776, 0.6498], ["O", 0.7957, 0.9131, 0.8478], ["O", 0.1517, 0.8601, 0.6486], ["Si", 0.9076, 0.7348, 0.7548], ["O", 0.8332, 0.4607, 0.6978], ["Si", 0.1018, 0.079, 0.837], ["O", 0.9713, 0.9501, 0.6499], ["Ti", 0.8439, 0.7534, 0.8256], ["Si", 0.183, 0.8749, 0.8161], ["O", 0.8257, 0.4098, 0.8667], ["O", 0.5184, 0.5193, 0.6531], ["O", 0.2816, 0.4128, 0.7458], ["Si", 0.9586, 0.2449, 0.823], ["O", 0.1552, 0.1099, 0.9258], ["O", 0.0432, 0.8886, 0.7496], ["O", 0.8473, 0.2299, 0.7984], ["Si", 0.3127, 0.1775, 0.9145], ["O", 0.4248, 0.4636, 0.8481], ["O", 0.558, 0.7513, 0.7596], ["Si", 0.4843, 0.795, 0.7869], ["O", 0.6706, 0.7569, 0.9188], ["O", 0.8175, 0.1121, 0.7476], ["O", 0.5107, 0.1211, 0.8109], ["Si", 0.4043, 0.3825, 0.7616], ["O", 0.3722, 0.1799, 0.6502], ["Si", 0.0024, 0.8201, 0.6617], ["O", 0.2549, 0.9748, 0.788], ["O", 0.1757, 0.5831, 0.9067], ["Si", 0.593, 0.5776, 0.9242], ["O", 0.9526, 0.6278, 0.7406], ["Ti", 0.1754, 0.5758, 0.8063], ["Ti", 0.9951, 0.4631, 0.8897], ["Si", 0.4621, 0.5489, 0.8173], ["O", 0.8183, 0.6369, 0.8548], ["O", 0.5033, 0.0506, 0.9604], ["O", 0.9432, 0.9671, 0.96], ["O", 0.9879, 0.465, 0.9606], ["Si", 0.8783, 0.0518, 0.8706], ["O", 0.5191, 0.2812, 0.8619], ["Si", 0.521, 0.7299, 0.9025], ["O", 0.3249, 0.6196, 0.9596], ["O", 0.6999, 0.876, 0.6496], ["O", 0.0314, 0.8395, 0.9224], ["O", 0.5465, 0.6327, 0.7057], ["Si", 0.3767, 0.2065, 0.7162], ["O", 0.0372, 0.1557, 0.8155], ["Si", 0.9907, 0.3263, 0.9483], ["O", 0.9132, 0.1438, 0.6456], ["Ti", 0.437, 0.088, 0.7751], ["O", 0.8705, 0.3702, 0.7503], ["O", 0.3312, 0.2994, 0.8926], ["O", 0.7698, 0.2047, 0.6882], ["O", 0.2004, 0.7579, 0.9485], ["O", 0.2462, 0.6465, 0.6562], ["O", 0.5559, 0.5093, 0.7519], ["Si", 0.8509, 0.9924, 0.6611], ["O", 0.8671, 0.7014, 0.7892], ["Si", 0.6277, 0.82, 0.8389], ["O", 0.124, 0.3187, 0.9597], ["O", 0.0122, 0.8331, 0.6962], ["Si", 0.5565, 0.199, 0.9446], ["N", 0.6316, 0.6898, 0.8196], ["O", 0.4267, 0.3547, 0.7005], ["O", 0.2901, 0.4656, 0.6813], ["Si", 0.3868, 0.3099, 0.8596], ["O", 0.8915, 0.6645, 0.9651], ["N", 0.3706, 0.6351, 0.8057], ["Ti", 0.3927, 0.8459, 0.7293], ["O", 0.1446, 0.5331, 0.7677], ["O", 0.6095, 0.2042, 0.911], ["Si", 0.9361, 0.4876, 0.7255], ["Si", 0.4851, 0.992, 0.832], ["O", 0.6567, 0.892, 0.9638], ["O", 0.5667, 0.5289, 0.9573], ["Si", 0.0789, 0.9672, 0.9439], ["Si", 0.7946, 0.5271, 0.8816], ["O", 0.9182, 0.4069, 0.6477], ["O", 0.5568, 0.9353, 0.7103], ["N", 0.5666, 0.9043, 0.8171], ["N", 0.3965, 0.2287, 0.753], ["O", 0.0347, 0.0766, 0.8692], ["Ti", 0.0098, 0.6739, 0.9383], ["O", 0.7778, 0.7365, 0.7383], ["O", 0.9625, 0.3187, 0.9135], ["O", 0.0712, 0.413, 0.8278], ["O", 0.2131, 0.0892, 0.71], ["O", 0.2688, 0.1855, 0.8392], ["Si", 0.8009, 0.3478, 0.6724], ["Si", 0.2048, 0.5021, 0.7387], ["O", 0.542, 0.7772, 0.8689], ["O", 0.4984, 0.0254, 0.6518], ["O", 0.4179, 0.2236, 0.9426], ["O", 0.1797, 0.9812, 0.9712], ["Ti", 0.7984, 0.9863, 0.9418], ["Si", 0.6101, 0.6626, 0.7389], ["O", 0.6791, 0.3284, 0.9614], ["O", 0.4755, 0.1534, 0.7001], ["O", 0.8068, 0.0213, 0.9021]]}, "structure_after_r2scan": {"lattice_angstrom": [[9.567, 5.524, 0.0], [-9.567, 5.524, 0.0], [0.0, 0.0, 45.817]], "sites_fractional": [["Ga", 0.9906, 0.4947, 0.6129], ["Ga", 0.1663, 0.8354, 0.6106], ["Ga", 0.9962, 0.9957, 0.6088], ["Ga", 0.1633, 0.3311, 0.6072], ["Ga", 0.3201, 0.6646, 0.6172], ["Ga", 0.3371, 0.165, 0.6123], ["Ga", 0.5024, 0.5017, 0.6143], ["Ga", 0.6655, 0.8329, 0.6121], ["Ga", 0.4999, 0.0, 0.6136], ["Ga", 0.6662, 0.3323, 0.612], ["Ga", 0.8335, 0.6679, 0.6119], ["Ga", 0.8397, 0.1646, 0.6114], ["N", 0.159, 0.662, 0.5993], ["N", 0.3356, 0.9999, 0.5973], ["N", 0.1681, 0.1655, 0.5992], ["N", 0.3317, 0.5021, 0.6011], ["N", 0.4915, 0.8273, 0.601], ["N", 0.5016, 0.3362, 0.5984], ["N", 0.6657, 0.6665, 0.5986], ["N", 0.8314, 0.9964, 0.5955], ["N", 0.6711, 0.1666, 0.5991], ["N", 0.8283, 0.4987, 0.5981], ["N", 0.9989, 0.8325, 0.5959], ["N", 0.001, 0.3349, 0.597], ["Ga", 0.1658, 0.6657, 0.5564], ["Ga", 0.334, 0.9999, 0.5555], ["Ga", 0.1673, 0.1656, 0.5552], ["Ga", 0.3351, 0.5027, 0.5564], ["Ga", 0.4983, 0.8325, 0.5571], ["Ga", 0.501, 0.3346, 0.556], ["Ga", 0.6673, 0.6671, 0.5562], ["Ga", 0.8325, 0.9992, 0.5544], ["Ga", 0.667, 0.1664, 0.5562], ["Ga", 0.8325, 0.5001, 0.5557], ["Ga", 0.9996, 0.8324, 0.5546], ["Ga", 0.999, 0.3337, 0.5548], ["N", 0.0, 0.5, 0.5417], ["N", 0.1667, 0.8333, 0.5417], ["N", 0.0, 0.0, 0.5417], ["N", 0.1667, 0.3333, 0.5417], ["N", 0.3333, 0.6667, 0.5417], ["N", 0.3333, 0.1667, 0.5417], ["N", 0.5, 0.5, 0.5417], ["N", 0.6667, 0.8333, 0.5417], ["N", 0.5, 0.0, 0.5417], ["N", 0.6667, 0.3333, 0.5417], ["N", 0.8333, 0.6667, 0.5417], ["N", 0.8333, 0.1667, 0.5417], ["Ga", 0.0, 0.5, 0.499], ["Ga", 0.1667, 0.8333, 0.499], ["Ga", 0.0, 0.0, 0.499], ["Ga", 0.1667, 0.3333, 0.499], ["Ga", 0.3333, 0.6667, 0.499], ["Ga", 0.3333, 0.1667, 0.499], ["Ga", 0.5, 0.5, 0.499], ["Ga", 0.6667, 0.8333, 0.499], ["Ga", 0.5, 0.0, 0.499], ["Ga", 0.6667, 0.3333, 0.499], ["Ga", 0.8333, 0.6667, 0.499], ["Ga", 0.8333, 0.1667, 0.499], ["N", 0.1667, 0.6667, 0.485], ["N", 0.3333, 1.0, 0.485], ["N", 0.1667, 0.1667, 0.485], ["N", 0.3333, 0.5, 0.485], ["N", 0.5, 0.8333, 0.485], ["N", 0.5, 0.3333, 0.485], ["N", 0.6667, 0.6667, 0.485], ["N", 0.8333, 1.0, 0.485], ["N", 0.6667, 0.1667, 0.485], ["N", 0.8333, 0.5, 0.485], ["N", 0.0, 0.8333, 0.485], ["N", 1.0, 0.3333, 0.485], ["Ga", 0.1667, 0.6667, 0.4423], ["Ga", 0.3333, 1.0, 0.4423], ["Ga", 0.1667, 0.1667, 0.4423], ["Ga", 0.3333, 0.5, 0.4423], ["Ga", 0.5, 0.8333, 0.4423], ["Ga", 0.5, 0.3333, 0.4423], ["Ga", 0.6667, 0.6667, 0.4423], ["Ga", 0.8333, 1.0, 0.4423], ["Ga", 0.6667, 0.1667, 0.4423], ["Ga", 0.8333, 0.5, 0.4423], ["Ga", 0.0, 0.8333, 0.4423], ["Ga", 1.0, 0.3333, 0.4423], ["N", 0.0, 0.5, 0.4284], ["N", 0.1667, 0.8333, 0.4284], ["N", 0.0, 0.0, 0.4284], ["N", 0.1667, 0.3333, 0.4284], ["N", 0.3333, 0.6667, 0.4284], ["N", 0.3333, 0.1667, 0.4284], ["N", 0.5, 0.5, 0.4284], ["N", 0.6667, 0.8333, 0.4284], ["N", 0.5, 0.0, 0.4284], ["N", 0.6667, 0.3333, 0.4284], ["N", 0.8333, 0.6667, 0.4284], ["N", 0.8333, 0.1667, 0.4284], ["Ga", 0.0, 0.5, 0.3856], ["Ga", 0.1667, 0.8333, 0.3856], ["Ga", 0.0, 0.0, 0.3856], ["Ga", 0.1667, 0.3333, 0.3856], ["Ga", 0.3333, 0.6667, 0.3856], ["Ga", 0.3333, 0.1667, 0.3856], ["Ga", 0.5, 0.5, 0.3856], ["Ga", 0.6667, 0.8333, 0.3856], ["Ga", 0.5, 0.0, 0.3856], ["Ga", 0.6667, 0.3333, 0.3856], ["Ga", 0.8333, 0.6667, 0.3856], ["Ga", 0.8333, 0.1667, 0.3856], ["N", 0.1667, 0.6667, 0.3717], ["N", 0.3333, 1.0, 0.3717], ["N", 0.1667, 0.1667, 0.3717], ["N", 0.3333, 0.5, 0.3717], ["N", 0.5, 0.8333, 0.3717], ["N", 0.5, 0.3333, 0.3717], ["N", 0.6667, 0.6667, 0.3717], ["N", 0.8333, 1.0, 0.3717], ["N", 0.6667, 0.1667, 0.3717], ["N", 0.8333, 0.5, 0.3717], ["N", 0.0, 0.8333, 0.3717], ["N", 1.0, 0.3333, 0.3717], ["H", 0.3333, 1.0, 0.3494], ["H", 0.1667, 0.1667, 0.3494], ["H", 0.3333, 0.5, 0.3494], ["H", 0.5, 0.8333, 0.3494], ["H", 0.6667, 0.6667, 0.3494], ["H", 0.6667, 0.1667, 0.3494], ["H", 0.8333, 0.5, 0.3494], ["H", 0.0, 0.8333, 0.3494], ["H", 1.0, 0.3333, 0.3494], ["Ga", 0.9983, 0.5009, 0.0016], ["Ga", 0.1757, 0.8418, 0.9975], ["Ga", 0.0009, 0.998, 0.0022], ["Ga", 0.1681, 0.3381, 0.9996], ["Ga", 0.3318, 0.6643, 0.9999], ["Ga", 0.3231, 0.1542, 0.9996], ["Ga", 0.5072, 0.5044, 0.9958], ["Ga", 0.6644, 0.838, 0.0019], ["Ga", 0.5057, 0.0075, 0.9986], ["Ga", 0.6697, 0.3354, 0.001], ["Ga", 0.8395, 0.6684, 0.0018], ["Ga", 0.8369, 0.1695, 0.002], ["N", 0.1664, 0.6689, 0.0137], ["N", 0.3395, 0.0005, 0.0148], ["N", 0.1658, 0.1704, 0.0137], ["N", 0.3398, 0.5001, 0.0129], ["N", 0.4963, 0.8355, 0.0138], ["N", 0.4946, 0.3307, 0.0115], ["N", 0.6702, 0.6709, 0.0128], ["N", 0.8359, 0.0021, 0.015], ["N", 0.6715, 0.1684, 0.0147], ["N", 0.8324, 0.4998, 0.0157], ["N", 0.0053, 0.8354, 0.0152], ["N", 0.002, 0.3356, 0.0153], ["Ga", 0.1668, 0.6677, 0.0561], ["Ga", 0.3339, 0.9994, 0.0566], ["Ga", 0.1671, 0.1679, 0.0565], ["Ga", 0.3348, 0.4999, 0.0557], ["Ga", 0.4985, 0.8341, 0.0564], ["Ga", 0.4985, 0.3332, 0.0553], ["Ga", 0.6667, 0.6666, 0.0561], ["Ga", 0.8339, 0.0006, 0.0573], ["Ga", 0.6667, 0.1663, 0.0568], ["Ga", 0.8334, 0.4997, 0.0574], ["Ga", 0.0015, 0.8334, 0.057], ["Ga", 0.0005, 0.3337, 0.0572], ["N", 0.0, 0.5, 0.0707], ["N", 0.1667, 0.8333, 0.0707], ["N", 0.0, 0.0, 0.0707], ["N", 0.1667, 0.3333, 0.0707], ["N", 0.3333, 0.6667, 0.0707], ["N", 0.3333, 0.1667, 0.0707], ["N", 0.5, 0.5, 0.0707], ["N", 0.6667, 0.8333, 0.0707], ["N", 0.5, 0.0, 0.0707], ["N", 0.6667, 0.3333, 0.0707], ["N", 0.8333, 0.6667, 0.0707], ["N", 0.8333, 0.1667, 0.0707], ["Ga", 0.0, 0.5, 0.1134], ["Ga", 0.1667, 0.8333, 0.1134], ["Ga", 0.0, 0.0, 0.1134], ["Ga", 0.1667, 0.3333, 0.1134], ["Ga", 0.3333, 0.6667, 0.1134], ["Ga", 0.3333, 0.1667, 0.1134], ["Ga", 0.5, 0.5, 0.1134], ["Ga", 0.6667, 0.8333, 0.1134], ["Ga", 0.5, 0.0, 0.1134], ["Ga", 0.6667, 0.3333, 0.1134], ["Ga", 0.8333, 0.6667, 0.1134], ["Ga", 0.8333, 0.1667, 0.1134], ["N", 0.1667, 0.6667, 0.1273], ["N", 0.3333, 1.0, 0.1273], ["N", 0.1667, 0.1667, 0.1273], ["N", 0.3333, 0.5, 0.1273], ["N", 0.5, 0.8333, 0.1273], ["N", 0.5, 0.3333, 0.1273], ["N", 0.6667, 0.6667, 0.1273], ["N", 0.8333, 1.0, 0.1273], ["N", 0.6667, 0.1667, 0.1273], ["N", 0.8333, 0.5, 0.1273], ["N", 0.0, 0.8333, 0.1273], ["N", 1.0, 0.3333, 0.1273], ["Ga", 0.1667, 0.6667, 0.1701], ["Ga", 0.3333, 1.0, 0.1701], ["Ga", 0.1667, 0.1667, 0.1701], ["Ga", 0.3333, 0.5, 0.1701], ["Ga", 0.5, 0.8333, 0.1701], ["Ga", 0.5, 0.3333, 0.1701], ["Ga", 0.6667, 0.6667, 0.1701], ["Ga", 0.8333, 1.0, 0.1701], ["Ga", 0.6667, 0.1667, 0.1701], ["Ga", 0.8333, 0.5, 0.1701], ["Ga", 0.0, 0.8333, 0.1701], ["Ga", 1.0, 0.3333, 0.1701], ["N", 0.0, 0.5, 0.184], ["N", 0.1667, 0.8333, 0.184], ["N", 0.0, 0.0, 0.184], ["N", 0.1667, 0.3333, 0.184], ["N", 0.3333, 0.6667, 0.184], ["N", 0.3333, 0.1667, 0.184], ["N", 0.5, 0.5, 0.184], ["N", 0.6667, 0.8333, 0.184], ["N", 0.5, 0.0, 0.184], ["N", 0.6667, 0.3333, 0.184], ["N", 0.8333, 0.6667, 0.184], ["N", 0.8333, 0.1667, 0.184], ["Ga", 0.0, 0.5, 0.2267], ["Ga", 0.1667, 0.8333, 0.2267], ["Ga", 0.0, 0.0, 0.2267], ["Ga", 0.1667, 0.3333, 0.2267], ["Ga", 0.3333, 0.6667, 0.2267], ["Ga", 0.3333, 0.1667, 0.2267], ["Ga", 0.5, 0.5, 0.2267], ["Ga", 0.6667, 0.8333, 0.2267], ["Ga", 0.5, 0.0, 0.2267], ["Ga", 0.6667, 0.3333, 0.2267], ["Ga", 0.8333, 0.6667, 0.2267], ["Ga", 0.8333, 0.1667, 0.2267], ["N", 0.1667, 0.6667, 0.2407], ["N", 0.3333, 1.0, 0.2407], ["N", 0.1667, 0.1667, 0.2407], ["N", 0.3333, 0.5, 0.2407], ["N", 0.5, 0.8333, 0.2407], ["N", 0.5, 0.3333, 0.2407], ["N", 0.6667, 0.6667, 0.2407], ["N", 0.8333, 1.0, 0.2407], ["N", 0.6667, 0.1667, 0.2407], ["N", 0.8333, 0.5, 0.2407], ["N", 0.0, 0.8333, 0.2407], ["N", 1.0, 0.3333, 0.2407], ["H", 0.3333, 1.0, 0.263], ["H", 0.1667, 0.1667, 0.263], ["H", 0.3333, 0.5, 0.263], ["H", 0.5, 0.8333, 0.263], ["H", 0.6667, 0.6667, 0.263], ["H", 0.6667, 0.1667, 0.263], ["H", 0.8333, 0.5, 0.263], ["H", 0.0, 0.8333, 0.263], ["H", 1.0, 0.3333, 0.263], ["Si", 0.1415, 0.9414, 0.7203], ["N", 0.4236, 0.8944, 0.7683], ["O", 0.3586, 0.0937, 0.8945], ["O", 0.4197, 0.4312, 0.7965], ["Ti", 0.7516, 0.0737, 0.7133], ["O", 0.3251, 0.9222, 0.8378], ["O", 0.6317, 0.1785, 0.7605], ["O", 0.8633, 0.1804, 0.9595], ["O", 0.6594, 0.5309, 0.9013], ["O", 0.1298, 0.7234, 0.8113], ["O", 0.853, 0.0037, 0.6966], ["Si", 0.4958, 0.1625, 0.6657], ["N", 0.0621, 0.9283, 0.8285], ["N", 0.9168, 0.5802, 0.9071], ["Si", 0.5204, 0.1728, 0.882], ["O", 0.4492, 0.5827, 0.908], ["Si", 0.794, 0.2335, 0.7662], ["O", 0.3272, 0.6642, 0.7186], ["Si", 0.4611, 0.5092, 0.6851], ["O", 0.4304, 0.8122, 0.9176], ["O", 0.6552, 0.3093, 0.6552], ["O", 0.5625, 0.0762, 0.8632], ["O", 0.8895, 0.2044, 0.8544], ["Si", 0.2307, 0.5757, 0.6867], ["O", 0.2637, 0.8998, 0.7211], ["Si", 0.2893, 0.7127, 0.937], ["N", 0.0902, 0.4926, 0.7114], ["O", 0.8754, 0.6851, 0.6508], ["O", 0.8042, 0.9331, 0.8484], ["O", 0.1545, 0.8637, 0.6489], ["Si", 0.9159, 0.7488, 0.7551], ["O", 0.8392, 0.4731, 0.6983], ["Si", 0.1107, 0.0982, 0.8373], ["O", 0.9757, 0.9573, 0.6504], ["Ti", 0.8539, 0.7717, 0.8258], ["Si", 0.1917, 0.893, 0.8165], ["O", 0.8272, 0.426, 0.8677], ["O", 0.5255, 0.5303, 0.6531], ["O", 0.2914, 0.4299, 0.7466], ["Si", 0.9689, 0.2652, 0.8232], ["O", 0.1609, 0.1235, 0.9249], ["O", 0.0514, 0.9031, 0.7501], ["O", 0.855, 0.2476, 0.799], ["Si", 0.3196, 0.1938, 0.9142], ["O", 0.4328, 0.4832, 0.8487], ["O", 0.5668, 0.7654, 0.7599], ["Si", 0.494, 0.8113, 0.7871], ["O", 0.6699, 0.7731, 0.9194], ["O", 0.8285, 0.1249, 0.7489], ["O", 0.5183, 0.1394, 0.8108], ["Si", 0.4143, 0.3991, 0.7621], ["O", 0.3779, 0.1861, 0.6507], ["Si", 0.0066, 0.8275, 0.6623], ["O", 0.2647, 0.9929, 0.7886], ["O", 0.1629, 0.624, 0.9133], ["Si", 0.5881, 0.5923, 0.924], ["O", 0.9605, 0.6407, 0.7412], ["Ti", 0.1861, 0.5953, 0.8062], ["Ti", 0.9906, 0.4804, 0.8909], ["Si", 0.4725, 0.5676, 0.8177], ["O", 0.8277, 0.6565, 0.8557], ["O", 0.5061, 0.062, 0.9606], ["O", 0.9461, 0.9723, 0.9588], ["O", 0.9945, 0.4724, 0.9617], ["Si", 0.8879, 0.0725, 0.8707], ["O", 0.5292, 0.3022, 0.8622], ["Si", 0.5217, 0.7506, 0.9031], ["O", 0.335, 0.6378, 0.9608], ["O", 0.7028, 0.8762, 0.6503], ["O", 0.0521, 0.8532, 0.9227], ["O", 0.5559, 0.6462, 0.7057], ["Si", 0.3843, 0.2208, 0.7166], ["O", 0.0471, 0.1757, 0.8159], ["Si", 0.0006, 0.3379, 0.9484], ["O", 0.91, 0.1467, 0.6463], ["Ti", 0.4453, 0.1052, 0.7751], ["O", 0.8815, 0.384, 0.7506], ["O", 0.3417, 0.3197, 0.8932], ["O", 0.78, 0.2185, 0.6899], ["O", 0.2133, 0.7838, 0.9565], ["O", 0.2547, 0.6568, 0.6564], ["O", 0.566, 0.5247, 0.7522], ["Si", 0.8525, 0.9961, 0.6618], ["O", 0.8754, 0.7164, 0.7897], ["Si", 0.6363, 0.8398, 0.8396], ["O", 0.1334, 0.3298, 0.9602], ["O", 0.0216, 0.8451, 0.6967], ["Si", 0.5601, 0.2104, 0.9446], ["N", 0.6413, 0.709, 0.821], ["O", 0.4375, 0.369, 0.7007], ["O", 0.299, 0.4775, 0.682], ["Si", 0.3958, 0.3297, 0.8599], ["O", 0.906, 0.6752, 0.9651], ["N", 0.3806, 0.6527, 0.8062], ["Ti", 0.4012, 0.8596, 0.7296], ["O", 0.1551, 0.5524, 0.7676], ["O", 0.6155, 0.2195, 0.9111], ["Si", 0.9445, 0.5012, 0.7258], ["Si", 0.4935, 0.0103, 0.8318], ["O", 0.6629, 0.9076, 0.9646], ["O", 0.566, 0.542, 0.957], ["Si", 0.0881, 0.9821, 0.9433], ["Si", 0.7904, 0.5419, 0.882], ["O", 0.9283, 0.4188, 0.649], ["O", 0.5682, 0.9494, 0.7114], ["N", 0.5745, 0.9218, 0.8174], ["N", 0.4045, 0.2449, 0.7533], ["O", 0.0439, 0.0962, 0.8696], ["Ti", 0.0239, 0.6863, 0.9383], ["O", 0.7869, 0.7522, 0.7388], ["O", 0.9794, 0.3399, 0.9134], ["O", 0.0823, 0.4332, 0.8275], ["O", 0.2198, 0.1047, 0.7105], ["O", 0.2778, 0.204, 0.8399], ["Si", 0.8089, 0.3588, 0.6733], ["Si", 0.2138, 0.5177, 0.7391], ["O", 0.5494, 0.8012, 0.8698], ["O", 0.5044, 0.0326, 0.6527], ["O", 0.4221, 0.2359, 0.9427], ["O", 0.184, 0.0014, 0.9718], ["Ti", 0.8027, 0.9954, 0.9414], ["Si", 0.6193, 0.6773, 0.739], ["O", 0.6832, 0.3378, 0.9618], ["O", 0.4819, 0.1646, 0.7008], ["O", 0.8162, 0.0405, 0.9022]]}, "definitions": "The barrier for holes is the channel's valence edge less the insulator's, and that for electrons is the insulator's conduction edge less the channel's. By our own rule, the glass's valence edge passes over one filled level for every 20 anions, which in oxides usually puts it 0.2 to 0.7 eV under the highest, and with nitrogen can put it further. Its conduction edge passes over up to as many empty levels that are spread over fewer than ten atoms.", "run_times": ["r²SCAN and HSE06 on the channel's crystal (4 atoms): 11 s on 16 vCPUs (Intel Xeon).", "melt, quench and vibrations of the glass with PET-MAD, 6 runs (116 atoms): 2,561 to 2,648 s each on 4 vCPUs (AMD EPYC).", "r²SCAN relaxation of the glass in the DFT code, 6 runs (116 atoms): 139 to 370 s each on 16 vCPUs (Intel Xeon).", "levels of the glass in the DFT code, once with HSE06 and twice with dielectric-dependent PBE0, 6 runs (116 atoms): 276 to 743 s each on 16 vCPUs (Intel Xeon).", "melt and quench of the insulator on the channel with PET-MAD, 10 runs (293 atoms): 1,291 to 1,917 s each on 16 vCPUs (AMD EPYC).", "r²SCAN relaxation of the stack in the DFT code, 10 runs (383 atoms): 538 to 1,425 s each on 16 vCPUs (Intel Xeon)."]}